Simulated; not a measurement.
{"formula": "Nb3W2B6", "space_group": "Cmmm", "property": "relaxed structure and formation energy", "method": {"name": "r²SCAN", "program": "dft", "known_error": "On alloys and other crystals with few anions or none in our tests, it missed measured formation enthalpies by 0.05 eV per atom and volumes by 1.5% on average. Its competing phases and elements may have used one too. Put on one zero, their energies agreed within 0.13 meV per atom in nine of ten, but about one magnetic run in fifty ended in another state."}, "notes": ["A learned potential took the relaxation's first steps, and DFT finished it. No distortion of lower symmetry was looked for, except any that an order of spins or orbitals brings, so the crystal may be unstable against one.", "The values with spin–orbit coupling rest on a further run, with no atom moved. All the others leave it out.", "The hull is built from a list of measured and predicted phases of these elements, in the same method. Most of those were relaxed by a learned potential and then loosely by DFT, which in a few left the potential's cell as it was.", "In our tests the cohesive energies of 22 transition metals missed by 0.4 eV per atom on average, and a compound carries its elements' errors in proportion.", "The states at the Fermi level are averaged over about 0.1 eV.", "A label such as Nb1 counts that element's sites, in the structure's order.", "The formation energy is relative to bcc Nb, bcc W and α-rhombohedral B.", "Our list of phases has no other structure of this formula, so none was compared."], "values": {"formation_energy_eV_per_atom": -0.667, "energy_above_hull_meV_per_atom": 4, "cohesive_energy_eV_per_atom": 7.25, "band_gap_eV": 0.0, "states_at_fermi_level_per_eV_per_atom": 0.34, "unenhanced_sommerfeld_coefficient_mJ_per_K2_per_mol_of_atoms": 0.81, "density_g_per_cm3": 10.34, "volume_Å3_per_atom": 10.39, "magnetic_order": "none", "formation_energy_with_spin_orbit_eV_per_atom": -0.659, "band_gap_with_spin_orbit_eV": 0.0, "states_at_fermi_level_with_spin_orbit_per_eV_per_atom": 0.34, "dimensions_of_bonding": 3, "is_polar": false, "nearest_neighbours_Å": {"B–B": 1.82, "Nb–B": 2.36, "W–B": 2.36}, "neighbours": {"Nb1": "12 B (8 at 2.43 and 4 at 2.47 Å) and 8 Nb (4 at 3.05, 2 at 3.12 and 2 at 3.24 Å)", "Nb2": "7 B (2 at 2.36, 4 at 2.37 and 1 at 2.49 Å), 4 W at 2.88 Å and 6 Nb (2 at 3.05, 2 at 3.12 and 2 at 3.24 Å)", "W": "7 B (4 at 2.36, 2 at 2.38 and 1 at 2.55 Å), 4 Nb at 2.88 Å and 6 W (2 at 2.89, 2 at 3.12 and 2 at 3.24 Å)", "B1": "2 B at 1.88 Å (112° apart), 6 W (4 at 2.36 and 2 at 2.38 Å) and 1 Nb at 2.49 Å", "B2": "2 B at 1.83 Å (117° apart), 6 Nb (4 at 2.37 and 2 at 2.47 Å) and 1 W at 2.55 Å", "B3": "3 B (1 at 1.82 and 2 at 1.83 Å) and 6 Nb (2 at 2.36 and 4 at 2.43 Å)"}, "lowest_mixture_of_other_formulas": [{"formula": "Nb2B3", "space_group": "Cmcm", "share_of_atoms": 0.455, "formation_energy_eV_per_atom": -0.819, "structure_is_from": "the Materials Project"}, {"formula": "NbWB2", "space_group": "Amm2", "share_of_atoms": 0.364, "formation_energy_eV_per_atom": -0.634, "structure_is_from": "the Materials Project"}, {"formula": "WB", "space_group": "I4_1/amd", "share_of_atoms": 0.182, "formation_energy_eV_per_atom": -0.379, "structure_is_from": "the Materials Project"}], "energy_above_that_mixture_meV_per_atom": 4}, "structure": {"cell": {"a": 3.122, "b": 22.557, "c": 3.245}, "sites": [["Nb", "2a", 0, 0, 0], ["Nb", "4i", 0, 0.3838, 0], ["W", "4j", 0, 0.196, 0.5], ["B", "4i", 0, 0.2732, 0], ["B", "4j", 0, 0.0827, 0.5], ["B", "4j", 0, 0.4597, 0.5]], "relaxed_in": "r²SCAN", "before_relaxation": {"source": "a calculated one, made by putting other elements into a structure from the Materials Project or the Crystallography Open Database and relaxing it with the learned potential PET-OMat", "space_group": "Cmmm", "cell": {"a": 3.124, "b": 22.643, "c": 3.276}, "sites": [["Nb", "2a", 0, 0, 0], ["Nb", "4i", 0, 0.3837, 0], ["W", "4j", 0, 0.1963, 0.5], ["B", "4i", 0, 0.2729, 0], ["B", "4j", 0, 0.0829, 0.5], ["B", "4j", 0, 0.4596, 0.5]]}}, "notes_on_the_results": {"notes": ["No lower state came from starting with parallel or opposed spins."]}, "run_times": {"relaxation_and_ground_state": ["r²SCAN single point, 3 runs (11 atoms): from 10 s (432 k-points, light settings) to 12 s (480 k-points, light settings) on 4 vCPUs (AMD EPYC), summing to 34 s.", "r²SCAN single point, 9 runs: from 7 s (11 atoms, 432 k-points, spin-polarised, light settings) to 26 s (22 atoms, 240 k-points, spin-polarised, light settings) on 16 vCPUs, summing to 1.9 min.", "r²SCAN relaxation, 2 runs (11 atoms): 9 s (480 k-points, 5 steps) and 14 s (960 k-points, 4 steps) on 16 vCPUs (AMD EPYC).", "r²SCAN single point with band energies (11 atoms, 560 k-points, bands at 429 k-points): 10 s on 16 vCPUs (AMD EPYC).", "r²SCAN single point with density of states (11 atoms, 243 k-points, 1,944-point k-mesh for the density of states): 6 s on 16 vCPUs (AMD EPYC).", "r²SCAN+SOC single point with density of states (11 atoms, 243 k-points, 1,944-point k-mesh for the density of states): 25 s on 16 vCPUs (AMD EPYC).", "Together these used 49 vCPU-minutes."]}}